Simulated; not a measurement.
{"formula": "La2ZnGe", "space_group": "P2_1/m", "property": "relaxed structure and formation energy", "method": {"name": "r²SCAN", "program": "dft", "known_error": "On alloys and other crystals with few anions or none in our tests, it missed measured formation enthalpies by 0.05 eV per atom and volumes by 1.5% on average. Its competing phases and elements may have used any of our builds. Put on one zero, their energies agreed within 0.13 meV per atom in nine of ten, but about one magnetic run in fifty ended in another state."}, "notes": ["A learned potential took the relaxation's first steps, and DFT finished it. No distortion of lower symmetry was looked for, except any that an order of spins or orbitals brings, so the crystal may be unstable against one.", "The states at the Fermi level are averaged over about 0.1 eV.", "A label such as La1 counts that element's sites, in the structure's order.", "The formation energy is relative to double hcp La, hcp Zn and diamond Ge."], "structure": {"cell": {"a": 6.186, "b": 4.231, "c": 8.858, "beta": 109.31}, "sites": [["La", "2e", 0.2059, 0.25, 0.4188], ["La", "2e", 0.7167, 0.25, 0.9381], ["Zn", "2e", 0.165, 0.25, 0.7767], ["Ge", "2e", 0.6375, 0.25, 0.2936]], "relaxed_in": "r²SCAN", "before_relaxation": {"source": "a calculated one from the Alexandria database", "space_group": "P2_1/m", "cell": {"a": 6.172, "b": 4.24, "c": 8.854, "beta": 109.34}, "sites": [["La", "2e", 0.2073, 0.25, 0.4199], ["La", "2e", 0.7141, 0.25, 0.9381], ["Zn", "2e", 0.1631, 0.25, 0.7785], ["Ge", "2e", 0.6349, 0.25, 0.2936]]}}, "values": {"formation_energy_eV_per_atom": -0.673, "energy_above_hull_meV_per_atom": 50, "cohesive_energy_eV_per_atom": 3.98, "band_gap_eV": 0.0, "states_at_fermi_level_per_eV_per_atom": 0.37, "unenhanced_sommerfeld_coefficient_mJ_per_K2_per_mol_of_atoms": 0.87, "density_g_per_cm3": 6.31, "volume_Å3_per_atom": 27.35, "magnetic_order": "antiferromagnetic", "kind_of_order_is_decided_in_this_method": true, "net_moment_μB_per_formula_unit": 0.0, "dimensions_of_bonding": 3, "is_polar": false, "nearest_neighbours_Å": {"Zn–Ge": 2.62, "La–Zn": 3.18}, "neighbours": {"La1": "3 Zn (2 at 3.18 and 1 at 3.26 Å), 4 Ge (2 at 3.20, 1 at 3.21 and 1 at 3.32 Å) and 6 La (2 at 3.93, 2 at 3.96 and 2 at 4.04 Å)", "La2": "4 Zn (2 at 3.19, 1 at 3.23 and 1 at 3.51 Å), 3 Ge (2 at 3.24 and 1 at 3.34 Å) and 6 La (2 at 3.85, 2 at 3.93 and 2 at 3.96 Å)", "Zn": "2 Ge at 2.62 Å (108° apart) and 7 La at 3.18 to 3.51 Å", "Ge": "2 Zn at 2.62 Å (108° apart) and 7 La at 3.20 to 3.34 Å"}, "lowest_mixture_of_other_formulas": [{"formula": "La4Ge3", "space_group": "I-43d", "share_of_atoms": 0.583, "formation_energy_eV_per_atom": -0.974, "structure_is_by_analogy": true}, {"formula": "LaZn2", "space_group": "Imma", "share_of_atoms": 0.25, "formation_energy_eV_per_atom": -0.4, "structure_is_from": "the Materials Project"}, {"formula": "LaZn", "space_group": "Pm-3m", "share_of_atoms": 0.167, "formation_energy_eV_per_atom": -0.329, "structure_is_from": "the Materials Project"}], "energy_above_that_mixture_meV_per_atom": 50}, "notes_on_the_results": {"notes": ["The hull is built from a list of measured and predicted phases of these elements, in the same method. Most of those were relaxed by a learned potential and then loosely by DFT, which in a few left the potential's cell as it was. Unlike the crystal, the competing phases and elements weren't searched for opposed orders of spins that no one atom holds, which could lower some of them.", "Another structure of this formula, one built by analogy with a form of Pm₂ZnGe, in space group Fm-3m, lies 82 meV per atom above the crystal.", "Each spin is spread over several atoms or lies between them. The spin density's absolute value adds up to 0.87 μB per formula unit, and the moments within atomic spheres, without their signs, to 0.14. The state that counts as parallel spins has a net moment of 0.19 μB per formula unit, though part of that state's own spin density is opposed, so that its absolute value adds up to 0.84. DFT often gives a metal weak moments that the real one lacks, so this one's may not be real."]}, "run_times": {"relaxation_and_ground_state": ["The learned potential PET-MAD, first guess at the structure, which DFT may not use (8 atoms): 15 s on 4 vCPUs (AMD EPYC).", "r²SCAN single point, 8 runs (8 atoms): from 20 s (150 k-points, light settings) to 2.1 min (150 k-points, spin-polarised, light settings) on 4 vCPUs (Intel Xeon), summing to 10 min.", "r²SCAN single point, 4 runs: from 15 s (8 atoms, 420 k-points) to 50 s (16 atoms, 72 k-points, spin-polarised, light settings) on 16 vCPUs, summing to 1.8 min.", "r²SCAN relaxation, 2 runs (8 atoms, 200 k-points, 6 steps): 10 s and 75 s (spin-polarised) on 16 vCPUs.", "r²SCAN single point, 15 runs (spin-polarised): from 25 s (8 atoms, 96 k-points, light settings) to 8.5 min (8 atoms, 420 k-points) on 4 vCPUs (Intel Xeon), summing to 38 min.", "r²SCAN relaxation, 2 runs (8 atoms, 420 k-points, spin-polarised, 5 steps): 25 to 31 min each on 4 vCPUs (Intel Xeon).", "r²SCAN single point with band energies (8 atoms, 420 k-points, bands at 306 k-points, spin-polarised): 8.1 min on 4 vCPUs (Intel Xeon).", "Together these used 8.3 vCPU-hours."]}}